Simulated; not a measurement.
{"title": "Sb in place of Si, by its depth in Si(001)-2×1, strained by −1.5% in its plane", "sort": "surface segregation", "process": "epitaxy on Si from the vapour, or its doping, pretreatment or contamination", "equation": "Sb (deep) + Si (shallow) → Sb (shallow) + Si (deep)", "surface": "Si(001)-2×1, strained by −1.5% in its plane: rows of dimers, eight to a cell. It is clean.", "series": [{"series": "surface segregation, as the dopant changes (crystal: Si; face: (001)-2×1; cover: none; strain: strained by −1.5% in its plane)", "what_changes": "the dopant", "here": "Sb"}, {"series": "surface segregation, as the strain changes (dopant: Sb; crystal: Si; face: (001)-2×1; cover: none)", "what_changes": "the strain", "here": "strained by −1.5% in its plane"}, {"series": "surface segregation, as the cover changes (dopant: Sb; crystal: Si; face: (001)-2×1; strain: strained by −1.5% in its plane)", "what_changes": "the cover", "here": "none"}], "method": {"slab": "The slab has 14 atomic layers, and was built, before its strain, at the bulk's r²SCAN+rVV10 lattice constants. Its lowest two layers are held, as is the underside's ending of H. The top's reconstruction and cover were chosen, and weren't tested against others. The dopant was relaxed from the lattice's sites. No other form, such as an interstitial, was searched for. For this record DFT relaxed all but the 64 held atoms of the slab's 256 (Si₂₂₃SbH₃₂), in a periodic cell of 15.14 by 15.14 Å at 90° (2.29 nm²) that is 32.5 Å high.", "dft": "Plane-wave PAW DFT in our DFT code, with a cutoff of 510 eV (around which the plane waves fade out), the single k-point (0.25, 0.25), Gaussian smearing of 0.02 eV and a dipole correction. Structures were converged on r²SCAN+rVV10's own forces, to 0.03 eV/Å unless a doubt says otherwise, by our optimiser, in which a learned potential only chooses the next point. Each energy is then a single point with a search for lower electronic states, magnetic ones included. The values in HSE06-D3(BJ), rev-vdW-DF2 and RPBE are such single points on r²SCAN+rVV10's structures, and not those methods' own minima or saddles. RPBE has no dispersion term, so can put a state that dispersion binds, as it does a large adsorbed molecule, far too high. The values on a finer k-mesh are single points on the same structures.", "search": "Each slab was relaxed by DFT from the built lattice, with no search for rebuilt forms, so a lower form may exist.", "warnings": "The optimiser's points go through the program's interface for dynamics, which can warn of a trajectory's energy whenever the search jumps to an unrelated structure. A real change of electronic state at a given structure shows against its single point, and is then listed as a doubt."}, "known_errors": ["This sort of step missed our check against measurements. Against 6 measured segregation enthalpies on Si(001) and Ge(001), r²SCAN+rVV10 was off by 0.29 eV on average (53% of their mean size), and too low in 4. On the same structures the error was 0.30 eV (53%) in HSE06-D3(BJ), 0.26 eV (47%) in rev-vdW-DF2, 0.28 eV (51%) in RPBE. Of 9 differences over 0.3 eV between those cases, r²SCAN+rVV10 had the right sign in 8, and was off by 0.39 eV (72%) on average. The references are all one laboratory's, from growth that may not have reached equilibrium, and no compound was checked.", "On our structures, mostly of non-metals, VASP's single points repeated 133 of r²SCAN+rVV10's barriers to 0.008 eV on average (1% of their mean size), and 159 reaction energies to 0.012 eV (1%). A finer k-mesh moved such values by under 0.01 eV on average (under 1%), and by 0.17 eV at most.", "Segregation energies can depend more on the k-mesh than that average, where the dopant gives a carrier. A dopant can also give its carrier to the surface's own states, and its energy then needn't have levelled off by the deep reference's layer.", "Energies are electronic ones, extrapolated to no smearing, with no zero-point, thermal or entropy terms and no spin–orbit coupling. They hold for this slab and coverage, and the slab's size wasn't varied for this case."], "doubts": ["Some of these results are doubtful; see the notes after them."], "values": [{"quantity": "segregation energy to the top atomic layer", "definition": "The neutral slab's energy with the Sb atom there, less that with it in the ninth atomic layer, so it's negative where the shallower site is favoured. There is one Sb atom to 229 Å² of the face, so neither state is the dilute bulk's. A state whose carrier was spread out was also relaxed from the structure and moments of one in which it's trapped.", "eV": {"r²SCAN+rVV10": -1.8, "HSE06-D3(BJ)": -1.68, "rev-vdW-DF2": -1.65, "RPBE": -1.7, "r²SCAN+rVV10 on a finer k-mesh": -1.72}, "agreement": "The slab's 3 methods with dispersion agree on the sign, and span 0.15 eV, or 8% of r²SCAN+rVV10's value. RPBE, without dispersion, has the same sign as r²SCAN+rVV10."}, {"quantity": "segregation energy to the second atomic layer", "definition": "As for the value before, at this site.", "eV": {"r²SCAN+rVV10": -0.56, "HSE06-D3(BJ)": -0.56, "rev-vdW-DF2": -0.5, "RPBE": -0.53, "r²SCAN+rVV10 on a finer k-mesh": -0.48}, "agreement": "The slab's 3 methods with dispersion agree on the sign, and span 0.06 eV, or 11% of r²SCAN+rVV10's value. RPBE, without dispersion, has the same sign as r²SCAN+rVV10."}, {"quantity": "segregation energy to the third atomic layer (between the dimer rows)", "definition": "As for the value before, at this site.", "eV": {"r²SCAN+rVV10": -0.34, "HSE06-D3(BJ)": -0.32, "rev-vdW-DF2": -0.32, "RPBE": -0.33, "r²SCAN+rVV10 on a finer k-mesh": -0.34}, "agreement": "The slab's 3 methods with dispersion agree on the sign, and span 0.02 eV, or 6% of r²SCAN+rVV10's value. RPBE, without dispersion, has the same sign as r²SCAN+rVV10."}, {"quantity": "segregation energy to the third atomic layer (under a dimer row)", "definition": "As for the value before, at this site.", "eV": {"r²SCAN+rVV10": -0.19, "HSE06-D3(BJ)": -0.13, "rev-vdW-DF2": -0.18, "RPBE": -0.16, "r²SCAN+rVV10 on a finer k-mesh": -0.16}, "agreement": "The slab's 3 methods with dispersion agree on the sign, and span 0.06 eV, or 32% of r²SCAN+rVV10's value. RPBE, without dispersion, has the same sign as r²SCAN+rVV10."}, {"quantity": "segregation energy to the fourth atomic layer (between the dimer rows)", "definition": "As for the value before, at this site.", "eV": {"r²SCAN+rVV10": -0.32, "HSE06-D3(BJ)": -0.32, "rev-vdW-DF2": -0.3, "RPBE": -0.31, "r²SCAN+rVV10 on a finer k-mesh": -0.32}, "agreement": "The slab's 3 methods with dispersion agree on the sign, and span 0.02 eV, or 6% of r²SCAN+rVV10's value. RPBE, without dispersion, has the same sign as r²SCAN+rVV10."}, {"quantity": "segregation energy to the fourth atomic layer (under a dimer row)", "definition": "As for the value before, at this site.", "eV": {"r²SCAN+rVV10": -0.22, "HSE06-D3(BJ)": -0.21, "rev-vdW-DF2": -0.18, "RPBE": -0.18, "r²SCAN+rVV10 on a finer k-mesh": -0.2}, "agreement": "The slab's 3 methods with dispersion agree on the sign, and span 0.04 eV, or 18% of r²SCAN+rVV10's value. RPBE, without dispersion, has the same sign as r²SCAN+rVV10."}, {"quantity": "segregation energy to the sixth atomic layer", "definition": "As for the value before, at this site.", "eV": {"r²SCAN+rVV10": -0.13, "HSE06-D3(BJ)": -0.14, "rev-vdW-DF2": -0.12, "RPBE": -0.12, "r²SCAN+rVV10 on a finer k-mesh": -0.13}, "agreement": "The slab's 3 methods with dispersion agree on the sign, and span 0.02 eV, or 15% of r²SCAN+rVV10's value. RPBE, without dispersion, has the same sign as r²SCAN+rVV10."}], "notes": ["HSE06-D3(BJ)'s values are less sure, since the program warned of the state “Sb in the top atomic layer”, the state “Sb in the second atomic layer”, the state “Sb in the third atomic layer (between the dimer rows)”, the state “Sb in the third atomic layer (under a dimer row)”, the state “Sb in the fourth atomic layer (between the dimer rows)”, the state “Sb in the fourth atomic layer (under a dimer row)”, the state “Sb in the sixth atomic layer” and the state “Sb in the ninth atomic layer” (dispersion reference change, gap may close)."], "states": {"about": "All of these are r²SCAN+rVV10's, unless a key names another method. An atom's number is its place in the cell, and a bonded neighbour is any atom within about 1.3 times the sum of the covalent radii, which at a saddle can be a mere contact. Bader's charges are left out where their basins were doubtful, and on a slab with covalent bonds between like atoms, where their signs can mislead. Löwdin's are on another scale, and are too positive by the electrons that their orbitals miss, as their mean shows. Atoms' moments are Hirshfeld's. A slab's gap and edges are those of the whole thin slab at its k-points, surface states and underside included, so they aren't the material's own. Those points omit Γ, so they can overstate even the slab's gap, and serve only to compare states. The dipole is the whole cell's, and is positive where its positive end is on top.", "each": [{"state": "Sb in the top atomic layer", "formula": "Si₂₂₃SbH₃₂", "forms_relaxed_by_dft": 2, "bonded_neighbours_Å": {"Sb11": "Si27 2.60, Si23 2.60, Si12 2.65"}, "loewdin_charges_e": {"Sb11": 0.14, "mean of all atoms": 0.04}, "moments_muB": {"cell": 1.0, "Si12": 0.59}, "gap_eV": {"r²SCAN+rVV10": 0.57, "HSE06-D3(BJ)": 0.92}, "band_edges_from_the_vacuum_eV": {"r²SCAN+rVV10": {"highest_filled": -5.18, "lowest_empty": -4.61}, "HSE06-D3(BJ)": {"highest_filled": -5.32, "lowest_empty": -4.4}}, "dipole_e_Å": -0.24, "positions_Å": "Sb11 8.17 7.57 25.18; Si12 10.77 7.57 24.64; Si23 7.69 5.70 23.44; Si27 7.69 9.44 23.44"}, {"state": "Sb in the second atomic layer", "formula": "Si₂₂₃SbH₃₂", "forms_relaxed_by_dft": 5, "bonded_neighbours_Å": {"Sb23": "Si39 2.56, Si38 2.58, Si11 2.61, Si7 2.62"}, "loewdin_charges_e": {"Sb23": 0.37, "mean of all atoms": 0.04}, "moments_muB": {"cell": 1.0, "Si12": 0.51}, "gap_eV": {"r²SCAN+rVV10": 0.49, "HSE06-D3(BJ)": 0.77}, "band_edges_from_the_vacuum_eV": {"r²SCAN+rVV10": {"highest_filled": -5.17, "lowest_empty": -4.69}, "HSE06-D3(BJ)": {"highest_filled": -5.25, "lowest_empty": -4.48}}, "dipole_e_Å": -0.37, "positions_Å": "Si7 8.19 3.64 25.15; Si11 8.12 7.76 25.22; Sb23 7.63 5.72 23.66; Si38 5.54 5.68 22.17; Si39 9.51 5.69 21.92"}, {"state": "Sb in the third atomic layer (between the dimer rows)", "formula": "Si₂₂₃SbH₃₂", "forms_relaxed_by_dft": 5, "bonded_neighbours_Å": {"Sb38": "Si22 2.57, Si23 2.57, Si54 2.58, Si58 2.58"}, "loewdin_charges_e": {"Sb38": 0.35, "mean of all atoms": 0.04}, "moments_muB": {"cell": 1.0}, "gap_eV": {"r²SCAN+rVV10": 0.16, "HSE06-D3(BJ)": 0.2}, "band_edges_from_the_vacuum_eV": {"r²SCAN+rVV10": {"highest_filled": -4.8, "lowest_empty": -4.64}, "HSE06-D3(BJ)": {"highest_filled": -4.67, "lowest_empty": -4.48}}, "dipole_e_Å": -0.38, "positions_Å": "Si22 3.48 5.82 23.65; Si23 7.88 5.54 23.65; Sb38 5.68 5.68 22.32; Si54 5.65 3.64 20.75; Si58 5.71 7.71 20.75"}, {"state": "Sb in the third atomic layer (under a dimer row)", "formula": "Si₂₂₃SbH₃₂", "forms_relaxed_by_dft": 2, "bonded_neighbours_Å": {"Sb39": "Si55 2.53, Si59 2.53, Si24 2.58, Si23 2.58, Si11 3.21, Si8 3.21"}, "loewdin_charges_e": {"Sb39": 0.39, "mean of all atoms": 0.04}, "moments_muB": {"cell": 1.0, "Si8": 0.19, "Si11": 0.18}, "gap_eV": {"r²SCAN+rVV10": 0.2, "HSE06-D3(BJ)": 0.31}, "band_edges_from_the_vacuum_eV": {"r²SCAN+rVV10": {"highest_filled": -4.84, "lowest_empty": -4.63}, "HSE06-D3(BJ)": {"highest_filled": -4.76, "lowest_empty": -4.46}}, "dipole_e_Å": -0.4, "positions_Å": "Si8 10.42 3.77 24.36; Si11 8.52 7.59 24.35; Si23 7.56 5.58 23.70; Si24 11.37 5.78 23.70; Sb39 9.47 5.68 21.96; Si55 9.45 3.61 20.50; Si59 9.48 7.75 20.50"}, {"state": "Sb in the fourth atomic layer (between the dimer rows)", "formula": "Si₂₂₃SbH₃₂", "forms_relaxed_by_dft": 5, "bonded_neighbours_Å": {"Sb58": "Si75 2.56, Si38 2.57, Si42 2.57, Si74 2.58"}, "loewdin_charges_e": {"Sb58": 0.34, "mean of all atoms": 0.04}, "moments_muB": {"cell": 1.0}, "gap_eV": {"r²SCAN+rVV10": 0.17, "HSE06-D3(BJ)": 0.21}, "band_edges_from_the_vacuum_eV": {"r²SCAN+rVV10": {"highest_filled": -4.82, "lowest_empty": -4.65}, "HSE06-D3(BJ)": {"highest_filled": -4.7, "lowest_empty": -4.49}}, "dipole_e_Å": -0.47, "positions_Å": "Si38 5.67 5.51 22.41; Si42 5.67 9.63 22.41; Sb58 5.71 7.57 20.87; Si74 3.71 7.57 19.25; Si75 7.69 7.57 19.23"}, {"state": "Sb in the fourth atomic layer (under a dimer row)", "formula": "Si₂₂₃SbH₃₂", "forms_relaxed_by_dft": 2, "bonded_neighbours_Å": {"Sb59": "Si76 2.52, Si75 2.53, Si43 2.55, Si39 2.55"}, "loewdin_charges_e": {"Sb59": 0.3, "mean of all atoms": 0.04}, "moments_muB": {"cell": 1.0, "Si11": 0.21, "Si8": 0.12, "Si16": 0.12}, "gap_eV": {"r²SCAN+rVV10": 0.2, "HSE06-D3(BJ)": 0.32}, "band_edges_from_the_vacuum_eV": {"r²SCAN+rVV10": {"highest_filled": -4.87, "lowest_empty": -4.67}, "HSE06-D3(BJ)": {"highest_filled": -4.81, "lowest_empty": -4.49}}, "dipole_e_Å": -0.46, "positions_Å": "Si39 9.46 5.48 22.15; Si43 9.46 9.66 22.14; Sb59 9.49 7.57 20.67; Si75 7.39 7.57 19.26; Si76 11.59 7.57 19.27"}, {"state": "Sb in the sixth atomic layer", "formula": "Si₂₂₃SbH₃₂", "forms_relaxed_by_dft": 5, "bonded_neighbours_Å": {"Sb87": "Si102 2.53, Si75 2.54, Si71 2.55, Si103 2.55"}, "loewdin_charges_e": {"Sb87": 0.35, "mean of all atoms": 0.04}, "moments_muB": {"cell": 1.0}, "gap_eV": {"r²SCAN+rVV10": 0.17, "HSE06-D3(BJ)": 0.22}, "band_edges_from_the_vacuum_eV": {"r²SCAN+rVV10": {"highest_filled": -4.83, "lowest_empty": -4.66}, "HSE06-D3(BJ)": {"highest_filled": -4.71, "lowest_empty": -4.49}}, "dipole_e_Å": -0.66, "positions_Å": "Si71 7.50 3.62 19.49; Si75 7.55 7.74 19.49; Sb87 7.53 5.68 18.00; Si102 5.52 5.68 16.46; Si103 9.62 5.68 16.53"}, {"state": "Sb in the ninth atomic layer", "formula": "Si₂₂₃SbH₃₂", "forms_relaxed_by_dft": 5, "bonded_neighbours_Å": {"Sb139": "Si122 2.54, Si151 2.54, Si155 2.54, Si123 2.55"}, "loewdin_charges_e": {"Sb139": 0.34, "mean of all atoms": 0.04}, "moments_muB": {"cell": 1.0}, "gap_eV": {"r²SCAN+rVV10": 0.14, "HSE06-D3(BJ)": 0.2}, "band_edges_from_the_vacuum_eV": {"r²SCAN+rVV10": {"highest_filled": -4.83, "lowest_empty": -4.69}, "HSE06-D3(BJ)": {"highest_filled": -4.71, "lowest_empty": -4.51}}, "dipole_e_Å": -0.95, "positions_Å": "Si122 5.51 7.57 15.34; Si123 9.63 7.57 15.39; Sb139 7.58 7.57 13.88; Si151 7.58 5.52 12.38; Si155 7.58 9.62 12.38"}]}, "notes_on_the_results": {"doubts": ["In the deep reference the dopant's carrier is spread out, while with the dopant in some shallower sites it's trapped on one other atom. Those values include that trapping, which a hybrid tends to favour.", "In the deep reference the dopant's carrier lies mostly on atoms of the surface. So that is no neutral dopant in the bulk, and each value depends on the reference's depth, through the two charges' attraction."]}, "run_times": ["a run of our DFT code that needed more memory, 30 runs (256 atoms): 341 to 1,666 s each on 16 vCPUs (AMD EPYC, Intel Xeon).", "r²SCAN+rVV10 relaxation in our DFT code, with the learned potential PET-MAD choosing the steps, 30 runs (256 atoms): 251 to 3,491 s each on 32 vCPUs (AMD EPYC, Intel Xeon).", "r²SCAN+rVV10 single point in our DFT code, with a search for lower electronic states, 31 runs (256 atoms): 346 to 2,708 s each on 16 vCPUs (AMD EPYC, AMD EPYC 9755, Intel Xeon).", "r²SCAN+rVV10 relaxation in our DFT code, with the learned potential PET-MAD choosing the steps (256 atoms): 1,546 s on 16 vCPUs (Intel Xeon).", "rev-vdW-DF2 single point in our DFT code, with a search for lower electronic states, 8 runs (256 atoms): 208 to 1,266 s each on 16 vCPUs (AMD EPYC, Intel Xeon, Intel Xeon 6975P-C).", "RPBE single point in our DFT code, with a search for lower electronic states, 8 runs (256 atoms): 340 to 774 s each on 16 vCPUs (AMD EPYC, Intel Xeon).", "HSE06-D3(BJ) single point in our DFT code, with a search for lower electronic states, 8 runs (256 atoms): 34 to 41 s each on one H100.", "r²SCAN+rVV10 single point in our DFT code, with a search for lower electronic states, 8 runs (256 atoms): 732 to 1,349 s each on 60 vCPUs (AMD EPYC, Intel Xeon)."]}